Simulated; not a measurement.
{"what": "Decomposition of Ir(EtCp)(CO)2 in the gas", "formula": "IrC9H9O2", "abbreviations": {"EtCp": "ethylcyclopentadienyl, C7H9"}, "about": "The first step by which one uncharged molecule falls into two, in the gas, which competes with atomic layer deposition. Routes of several steps, chains of radicals, reactions between molecules and those on surfaces weren't searched, and any of them can be far faster. The molecule is a precursor, a co-reactant or a possible by-product of a cycle that deposits a conductor, and may never have been made. Formulas show which atoms are joined, and no multiple bonds.", "method": {"program": "The DFT code, in Gaussian basis sets, with all electrons and scalar relativity (X2C), but for the values that are marked as in plane waves.", "search": "The learned potential OrbMol-v2 searched each species' shapes, conformers and spins. It also ranked the breaking of every bond outside a ring, and the usual eliminations, in which an atom or group moves through a ring of up to six to another that then leaves. It sought the saddles of up to six with low products. DFT followed the loss of each ligand from a metal, and what the potential found likeliest of the rest. Retro-ene steps, those that break two bonds of a ring, and most within one alkyl group weren't searched.", "structures": "The lowest few forms of each low spin, and the saddles, were relaxed in PBE0-D3(BJ), which also gave the harmonic vibrations. That used x2c-TZVPPall on C and H, and the energies' basis on other atoms.", "energies": "Single points on those structures, each with a search for lower electronic states, in x2c-TZVPPall (quadruple zeta from K on) with added diffuse functions, and with no counterpoise correction. Open shells are unrestricted, and so is a singlet where that lowers it. Each species has the spin that is lowest in ωB97M-V, which is the main method, and a saddle has the molecule's. ωB97M(2) is a double hybrid, which can fail badly for a partly filled d shell.", "CCSD(T)": "On restricted Hartree–Fock orbitals, in x2c-TZVPPall, plus MP2's change on going to x2c-QZVPPall with added diffuse functions. Hf to Hg instead have cc-pwCVTZ-PP and cc-pwCVQZ-PP, with core potentials. The valence is correlated, with any shells just under it. It isn't extrapolated to a complete basis.", "plane_waves": "Four functionals that are used on metals' surfaces are shown for comparison, and enter no rate. They are PAW single points on the same structures and spins, with 10 Å or more between periodic images, and cutoffs centred on 510 or 570 eV. RPBE has no dispersion, and optB88-vdW is close kin to rev-vdW-DF2, so their agreement shows little.", "thermal_terms": "An ideal gas of rigid rotors with unscaled harmonic vibrations, in one conformer. The entropy of modes under about 100 cm⁻¹ is damped by Grimme's formula. All the methods share these terms, and the spin–orbit shift.", "charges_and_bond_orders": "Intrinsic charges come from the DFT code's own form of intrinsic atomic orbitals, and bond orders are Wiberg–Mayer indices in similar orbitals.", "rates": "A channel with a saddle has transition-state theory's rate, with no tunnelling. One without is a rough ceiling, as no path was calculated: the equilibrium constant, times the rate at which its products would rejoin at every collision of hard spheres 5 Å across. That ceiling and kT/h cap every channel. A barrier to rejoining, a change of spin or the need to line up can make the real rate lower by powers of ten. Each is then slowed to 100 Pa of N2 by Lindemann and Hinshelwood's formula, with strong collisions and harmonic states. They're forward rates alone, and an error of 10 kJ/mol changes one 8-fold at 300 °C. The shared entropies' error can be tenfold too, and isn't in the spread."}, "check_against_measurements": "On 25 measured binding enthalpies of neutral ligands (mostly CO on transition metals, and amines and ethers on group 13), ωB97M-V is off by a mean of 13 kJ/mol (12%), and misses the marks that were set beforehand. On 30 measured transition metals' bond enthalpies (nearly all to F, Cl or methyl, and none of them to Zr or Hf), ωB97M-V is off by a mean of 18 kJ/mol (4.8%), and passes the marks that were set beforehand. Those had too few cases like this molecule's fastest channel to check it. Against 5 measured rates of silanes' and aluminium alkyls' eliminations at high pressure, the rates were off by a mean factor of 18.1 in ωB97M-V, 19.8 in PBE0-D3(BJ) and 86.0 in r²SCAN-D4. As free-energy barriers, in ωB97M-V, 8 differences between them of over 0.2 eV (0.68 on average) were 29% off, and 100% had the right sign. So ωB97M-V missed our pass mark (tenfold, with differences under 50% off and 85% right in sign). No transition metal's rate was checked, nor the slowing at low pressure.", "searched": {"starts_of_the_molecule": 42, "channels_ranked_by_the_learned_potential": 14, "saddles_sought": 0, "saddles_that_it_found": 0}, "doubts": ["Some of these results are doubtful; see the notes after them."], "channels": [{"reaction": "Ir(EtCp)(CO)2 → Ir(EtCp)(CO) + CO", "how": "a ligand leaves the metal", "products_less_the_molecule": {"enthalpy_at_298_K_kJ_per_mol": {"ωB97M-V": 271.1, "PBE0-D3(BJ)": 297.4, "r²SCAN-D4": 297.8, "ωB97M(2)": 295.0, "CCSD(T)": 282.9}, "agreement": "They agree on its sign, and span 27 kJ/mol, or 10% of ωB97M-V's.", "the_same_in_plane_waves": {"rev-vdW-DF2": 299.0, "r²SCAN+rVV10": 297.3, "optB88-vdW": 291.3, "RPBE": 265.1}, "spin–orbit_shift_within_those_kJ_per_mol (self-consistent two-component PBE0's)": -8.6, "PBE0-D3(BJ)_entropy_at_298_K_and_1_bar_J_per_mol_K": 171}, "spin": "Reaching the products' lowest spins needs a change of spin, whose crossing wasn't calculated.", "ceiling_on_the_forward_rate_at_300_°C": {"log10_per_s_in_100_Pa_of_N2": {"ωB97M-V": -5.8, "PBE0-D3(BJ)": -8.2, "r²SCAN-D4": -8.2, "ωB97M(2)": -8.0, "CCSD(T)": -6.9}, "in_ωB97M-V": {"at_high_pressure": {"log10_per_s": -5.8, "Arrhenius_energy_kJ_per_mol": 270, "log10_of_the_prefactor_per_s": 18.8}, "log10_of_the_share_of_10_Pa_of_this_reactant_that_this_step_alone_would_split_at_equilibrium": -5.8}}}, {"reaction": "Ir(EtCp)(CO)2 → Ir(CO)2 + EtCp", "how": "a ligand leaves the metal", "products_less_the_molecule": {"enthalpy_at_298_K_kJ_per_mol": {"ωB97M-V": 381.6, "PBE0-D3(BJ)": 389.8, "r²SCAN-D4": 381.6, "ωB97M(2)": 429.9, "CCSD(T)": 400.6}, "agreement": "They agree on its sign, and span 48 kJ/mol, or 13% of ωB97M-V's.", "the_same_in_plane_waves": {"rev-vdW-DF2": 383.0, "r²SCAN+rVV10": 387.1, "optB88-vdW": 362.9, "RPBE": 313.9}, "spin–orbit_shift_within_those_kJ_per_mol (self-consistent two-component PBE0's)": -29.4, "PBE0-D3(BJ)_entropy_at_298_K_and_1_bar_J_per_mol_K": 190}, "ceiling_on_the_forward_rate_at_300_°C": {"log10_per_s_in_100_Pa_of_N2": {"ωB97M-V": -15.1, "PBE0-D3(BJ)": -15.9, "r²SCAN-D4": -15.1, "ωB97M(2)": -19.5, "CCSD(T)": -16.8}, "in_ωB97M-V": {"at_high_pressure": {"log10_per_s": -15.1, "Arrhenius_energy_kJ_per_mol": 381, "log10_of_the_prefactor_per_s": 19.6}, "log10_of_the_share_of_10_Pa_of_this_reactant_that_this_step_alone_would_split_at_equilibrium": -10.4}}}], "these_channels_together": {"conditions": "10 Pa of the vapour in 100 Pa of N2. In ωB97M-V at 300 °C the fastest is Ir(EtCp)(CO)2 → Ir(EtCp)(CO) + CO, which has only a ceiling. It's for single molecules, with no oligomer counted.", "fastest_of_them_at_300_°C": "the same in every method", "log10_of_the_ceiling_on_the_forward_rate_per_s": {"100 °C": {"ωB97M-V": -19.0, "PBE0-D3(BJ)": -22.7, "r²SCAN-D4": -22.8, "ωB97M(2)": -22.4, "CCSD(T)": -20.7}, "200 °C": {"ωB97M-V": -11.0, "PBE0-D3(BJ)": -13.9, "r²SCAN-D4": -14.0, "ωB97M(2)": -13.7, "CCSD(T)": -12.3}, "300 °C": {"ωB97M-V": -5.8, "PBE0-D3(BJ)": -8.2, "r²SCAN-D4": -8.2, "ωB97M(2)": -8.0, "CCSD(T)": -6.9}, "400 °C": {"ωB97M-V": -2.2, "PBE0-D3(BJ)": -4.2, "r²SCAN-D4": -4.2, "ωB97M(2)": -4.0, "CCSD(T)": -3.1}}, "spread_across_methods_in_powers_of_ten": {"100 °C": 3.7, "200 °C": 2.9, "300 °C": 2.4, "400 °C": 2.1}, "°C_at_which_the_ceiling_on_the_forward_rate_reaches_0.01_per_s": {"ωB97M-V": 405, "PBE0-D3(BJ)": 470, "r²SCAN-D4": 475, "ωB97M(2)": 465, "CCSD(T)": 435}, "°C_at_which_Ir(EtCp)(CO)2 → Ir(EtCp)(CO) + CO_alone_would_split_1%_of_10_Pa_of_its_reactant_at_equilibrium": {"ωB97M-V": 555, "PBE0-D3(BJ)": 640, "r²SCAN-D4": 640, "ωB97M(2)": 630, "CCSD(T)": 590}}, "species": [{"species": "Ir(EtCp)(CO)2", "spin_in_ωB97M-V": "singlet", "spins_relaxed_in_DFT": ["singlet"], "in_PBE0-D3(BJ)": {"ligands": [{"ligand": "EtCp", "count": 1, "distances_Å": {"Ir–C": [2.238, 2.239, 2.272, 2.285, 2.301]}, "summed_bond_order": 1.04, "intrinsic_charge_e": -0.35}, {"ligand": "CO", "count": 2, "distances_Å": {"Ir–C": [1.841]}, "summed_bond_order": 1.13, "intrinsic_charge_e": -0.14}], "centre's_charge_e": {"intrinsic": 0.62, "Bader": 0.54}, "dipole_moment_D": 4.18, "highest_filled_level_eV": -5.92, "orbital_gap_eV": 5.24, "zero_point_energy_kJ_per_mol": 416.0, "entropy_at_298_K_J_per_mol_K": 464, "atoms_Å": "Ir 0.000 0.000 0.000; C -2.721 1.892 1.811; H -3.717 2.210 2.119; H -2.686 1.876 0.721; H -2.013 2.646 2.158; C -2.399 0.519 2.376; H -3.127 -0.211 2.016; H -2.502 0.543 3.467; C -1.029 0.017 2.058; C 0.196 0.771 2.092; H 0.273 1.824 2.313; C 1.294 -0.103 1.864; H 2.337 0.165 1.860; C 0.747 -1.385 1.593; H 1.310 -2.274 1.357; C -0.676 -1.313 1.744; H -1.367 -2.133 1.628; C -0.392 1.484 -1.015; O -0.631 2.418 -1.638; C 0.223 -0.934 -1.573; O 0.364 -1.521 -2.547"}}, {"species": "Ir(EtCp)(CO)", "spin_in_ωB97M-V": "triplet", "spins_relaxed_in_DFT": ["singlet", "triplet"], "other_low_spins'_electronic_energies_over_it_kJ_per_mol": {"broken-symmetry singlet": {"ωB97M-V": 5.8, "PBE0-D3(BJ)": 5.2, "r²SCAN-D4": 6.9, "ωB97M(2)": 2.3}}, "in_PBE0-D3(BJ)": {"ligands": [{"ligand": "EtCp", "count": 1, "distances_Å": {"Ir–C": [2.224, 2.239, 2.249, 2.249, 2.25]}, "summed_bond_order": 1.54, "intrinsic_charge_e": -0.28}, {"ligand": "CO", "count": 1, "distances_Å": {"Ir–C": [1.845]}, "summed_bond_order": 1.24, "intrinsic_charge_e": -0.18}], "centre's_charge_e": {"intrinsic": 0.46, "Bader": 0.35}, "atoms_Å": "Ir 0.000 0.000 0.000; C -0.838 -0.985 -3.562; H -1.555 -0.497 -2.900; H -0.942 -2.064 -3.432; H -1.104 -0.752 -4.593; C 0.575 -0.520 -3.255; H 1.282 -1.023 -3.926; H 0.670 0.549 -3.462; C 1.017 -0.772 -1.852; C 0.672 -1.884 -1.028; H -0.012 -2.673 -1.292; C 1.372 -1.770 0.208; H 1.311 -2.454 1.039; C 2.156 -0.585 0.159; H 2.794 -0.216 0.946; C 1.930 0.036 -1.104; H 2.393 0.945 -1.456; C -1.598 -0.224 0.894; O -2.586 -0.428 1.446"}}, {"species": "CO", "spin_in_ωB97M-V": "singlet", "in_PBE0-D3(BJ)": {"bond_lengths_Å": {"C–O": [1.12]}, "atoms_Å": "C 0.000 0.000 0.000; O -1.112 0.001 -0.160"}}, {"species": "Ir(CO)2", "spin_in_ωB97M-V": "doublet", "spins_relaxed_in_DFT": ["doublet"], "in_PBE0-D3(BJ)": {"ligands": [{"ligand": "CO", "count": 2, "distances_Å": {"Ir–C": [1.907]}, "summed_bond_order": 0.9, "intrinsic_charge_e": -0.01}], "centre's_charge_e": {"intrinsic": 0.02, "Bader": 0.24}, "atoms_Å": "Ir 0.000 0.000 0.000; C 1.073 -1.575 -0.072; O 1.711 -2.512 -0.112; C -1.078 1.572 0.078; O -1.720 2.505 0.125"}}, {"species": "EtCp", "spin_in_ωB97M-V": "doublet", "in_PBE0-D3(BJ)": {"bond_lengths_Å": {"C–H": [1.08, 1.09, 1.1], "C–C": [1.35, 1.39, 1.4, 1.46, 1.48, 1.52]}, "atoms_Å": "C 0.000 0.000 0.000; H -0.843 0.594 -0.357; H 0.036 -0.917 -0.590; H 0.913 0.562 -0.199; C -0.134 -0.306 1.480; H -0.119 0.625 2.061; H 0.746 -0.861 1.832; C -1.345 -1.070 1.862; C -1.663 -1.466 3.232; H -1.051 -1.243 4.094; C -2.834 -2.144 3.212; H -3.352 -2.575 4.056; C -3.292 -2.197 1.829; H -4.203 -2.675 1.494; C -2.373 -1.539 1.029; H -2.433 -1.409 -0.040"}}], "relaxed_again_in_plane_waves": {"method": "From the same search, relaxed in rev-vdW-DF2 with the spin held, and with vibrations by finite differences. Its entropy is harmonic, at 1 bar, with softer modes raised to 50 cm⁻¹.", "species": [{"species": "Ir(EtCp)(CO)2", "in_rev-vdW-DF2": {"spin": "singlet", "entropy_at_298_K_J_per_mol_K": 476, "wavenumbers_cm⁻¹_(imaginary_as_negative)": "18 52 83 93 95 135 217 246 292 302 348 402 416 495 532 538 546 585 588 595 637 767 774 810 826 856 883 895 968 1004 1033 1044 1046 1058 1198 1210 1252 1303 1343 1358 1369 1380 1427 1448 1453 1471 1964 2022 2912 2950 2970 3016 3025 3141 3144 3152 3171"}}]}, "notes_on_the_results": {"doubts": ["The fastest channel, Ir(EtCp)(CO)2 → Ir(EtCp)(CO) + CO, needs a change of spin, so its real rate may be lower by many powers of ten.", "The energy of Ir(EtCp)(CO)2 → Ir(CO)2 + EtCp by ωB97M(2) lies 40 kJ/mol outside the other functionals' 424 to 432 (all electronic). Either side may be wrong.", "In ωB97M-V the broken-symmetry singlet of Ir(EtCp)(CO) is only 6 kJ/mol higher, which is too little to be sure of its spin.", "Ir(CO)2 has a degenerate ground state, whose spin–orbit lowering (about 42 kJ/mol to first order) is treated only roughly, and may be off by half or more. Every method shares that error."]}, "run_times": ["search over shapes, conformers and spins, with the learned potential OrbMol-v2, 5 runs (2 to 21 atoms): 9 to 386 s each on 4 vCPUs (AMD EPYC, Intel Xeon).", "rev-vdW-DF2 relaxations and vibrations in plane waves, in the DFT code (21 atoms): 1,993 s on 16 vCPUs (AMD EPYC).", "single points in four functionals in plane waves, in the DFT code, 2 runs (21 atoms): 106 to 119 s each on 16 vCPUs (AMD EPYC).", "PBE0-D3(BJ) relaxations and vibrations, in the DFT code (21 atoms): 458 s on 16 vCPUs (AMD EPYC).", "single points in four functionals, with PBE0's charges and bond orders, in the DFT code (21 atoms): 145 s on 16 vCPUs (AMD EPYC).", "survey of the ways to fall apart, with the learned potential OrbMol-v2 (21 atoms): 162 s on 4 vCPUs (AMD EPYC).", "PBE0 single points without and with spin–orbit coupling, in the DFT code, 2 runs (19 to 21 atoms): 27 to 125 s each on 8 vCPUs (AMD EPYC).", "CCSD(T) in a triple-zeta basis, and MP2 in a quadruple-zeta one, in the DFT code (21 atoms): 42 s on one H200.", "PBE0-D3(BJ) relaxations and vibrations, in the DFT code, 2 runs (16 to 19 atoms): 66 to 4,230 s each on 8 vCPUs (AMD EPYC).", "single points in four functionals, with PBE0's charges and bond orders, in the DFT code, 3 runs (16 to 19 atoms): 60 to 770 s each on 8 vCPUs (AMD EPYC).", "CCSD(T) in a triple-zeta basis, and MP2 in a quadruple-zeta one, in the DFT code (19 atoms): 109 s on one H100.", "single points in four functionals in plane waves, in the DFT code, 4 runs (2 to 19 atoms): 57 to 227 s each on 8 vCPUs (AMD EPYC).", "PBE0-D3(BJ) relaxations and vibrations, in the DFT code, 2 runs (2 to 5 atoms): 9 to 1,959 s each on 4 vCPUs (AMD EPYC).", "single points in four functionals, with PBE0's charges and bond orders, in the DFT code, 2 runs (2 to 5 atoms): 7 to 374 s each on 4 vCPUs (AMD EPYC).", "PBE0 single points without and with spin–orbit coupling, in the DFT code, 3 runs (2 to 16 atoms): 4 to 35 s each on 4 vCPUs (AMD EPYC).", "CCSD(T) in a triple-zeta basis, and MP2 in a quadruple-zeta one, in the DFT code (2 atoms): 4 s on 4 vCPUs (AMD EPYC).", "CCSD(T) in a triple-zeta basis, and MP2 in a quadruple-zeta one, in the DFT code (5 atoms): 222 s on 8 vCPUs (AMD EPYC).", "CCSD(T) in a triple-zeta basis, and MP2 in a quadruple-zeta one, in the DFT code (16 atoms): 427 s on 16 vCPUs (AMD EPYC)."]}